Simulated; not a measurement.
{"material": "amorphous Sn₇₂W₁₈Si₁₀ oxide", "nominal_atomic_percent": {"O": 68.55, "Si": 3.14, "Sn": 22.64, "W": 5.66}, "how_its_cells_were_made": "The learned potential PET-MAD-S 1.6 cooled 6 melts of about 102 atoms (starting temperature 3300 to 3700 K) at 73 to 82 K/ps, with its pressure corrected to DFT's, to 45% of their starting temperature, and then to 300 K in a few ps. VASP, in r²SCAN+rVV10 without spin, then relaxed each glass's atoms and volume at 0 K. Springs kept the hot anions from pairing. So fast a quench leaves more disorder than a real glass has, and the composition may really crystallise or unmix.", "cell": "Number 4 of 6. One cell's values scatter about the glass's.", "atoms_in_the_cell": {"O": 70, "Si": 3, "Sn": 23, "W": 6}, "structure": {"method": "A learned potential's quench, last relaxed in r²SCAN+rVV10 by our DFT code.", "cubic_cell_side_angstrom": 11.215, "positions_angstrom": {"O": [[1.69, 3.43, 1.17], [11.11, 8.23, 2.17], [8.55, 8.55, 7.52], [10.88, 2.83, 2.96], [1.73, 2.94, 9.15], [0.97, 7.29, 6.68], [7.46, 2.54, 7.31], [2.91, 9.35, 1.46], [8.79, 11.07, 7.85], [7.65, 0.9, 1.59], [0.16, 3.68, 6.93], [0.43, 9.67, 0.1], [11.05, 5.09, 4.81], [6.86, 9.18, 3.0], [1.73, 0.23, 7.88], [9.99, 6.62, 11.11], [3.86, 1.84, 11.09], [4.2, 7.39, 3.04], [7.78, 6.13, 9.01], [8.38, 10.65, 4.85], [4.62, 0.38, 8.3], [3.97, 6.83, 9.15], [1.94, 6.77, 3.57], [9.21, 5.69, 6.78], [2.05, 8.41, 9.35], [10.88, 9.41, 8.39], [9.17, 4.05, 1.07], [7.32, 4.56, 5.68], [10.92, 3.24, 10.82], [4.5, 9.73, 4.08], [9.31, 0.87, 10.63], [9.82, 7.53, 4.71], [7.25, 2.98, 3.34], [3.98, 2.2, 2.92], [3.93, 10.0, 10.43], [4.94, 11.17, 1.79], [1.87, 0.49, 10.39], [10.89, 10.19, 5.88], [2.52, 6.7, 0.87], [6.98, 5.57, 0.5], [10.58, 10.93, 3.19], [9.02, 9.82, 1.3], [5.17, 7.84, 0.56], [8.92, 9.45, 10.04], [0.53, 1.16, 5.21], [11.05, 5.17, 8.88], [1.75, 0.51, 2.03], [3.85, 6.95, 6.02], [6.82, 7.37, 6.08], [3.66, 4.9, 2.42], [8.72, 3.63, 9.27], [6.12, 8.61, 8.64], [9.35, 1.98, 5.11], [2.17, 3.42, 4.85], [6.35, 9.9, 6.55], [6.19, 0.95, 4.41], [2.84, 9.27, 6.56], [3.96, 4.57, 10.48], [8.16, 5.86, 3.23], [2.56, 5.28, 7.77], [4.0, 3.01, 8.2], [7.01, 0.63, 9.84], [5.78, 3.22, 1.29], [5.04, 3.11, 5.44], [1.73, 9.57, 4.2], [6.57, 10.0, 0.05], [5.62, 5.02, 7.92], [3.26, 0.85, 5.46], [10.47, 1.84, 8.38], [0.08, 5.41, 2.0]], "Si": [[3.07, 6.4, 2.36], [6.94, 8.53, 7.23], [9.29, 9.65, 8.43]], "Sn": [[1.68, 10.78, 5.97], [11.17, 5.69, 6.88], [5.65, 10.36, 9.43], [6.4, 10.14, 4.65], [11.14, 6.74, 3.54], [3.12, 1.39, 9.02], [1.09, 10.17, 9.43], [8.49, 1.55, 8.82], [3.77, 3.55, 0.97], [5.11, 9.06, 2.09], [7.24, 2.58, 5.3], [5.99, 1.56, 2.43], [3.19, 0.1, 0.73], [0.06, 3.08, 5.01], [10.08, 8.47, 0.31], [3.47, 7.94, 10.81], [1.04, 9.91, 2.29], [8.24, 6.38, 5.12], [3.26, 8.26, 4.71], [2.75, 7.45, 7.61], [7.64, 4.67, 7.72], [8.58, 5.34, 10.59], [7.38, 4.5, 2.06]], "W": [[4.04, 4.76, 8.68], [10.01, 0.1, 4.81], [11.14, 3.74, 1.45], [8.1, 10.98, 0.25], [3.62, 2.41, 4.69], [0.02, 3.33, 9.02]]}}, "density": {"method": "The volume that VASP's r²SCAN+rVV10 gave after the learned potential's quench.", "known_error": "It was 4% from the measured density (root mean square) in 45 oxide glasses and dense films.", "g_per_cm3": 5.93}, "thermal_conductivity": {"method": "Calculated by the harmonic theory of Allen and Feldman, in r²SCAN+rVV10 without spin, by our plane-wave PAW DFT code. That relaxed the cell's atoms again at its volume, to 0.003 eV/Å, and found its force constants by perturbation theory, at 500 eV and Γ. They were interpolated to 4×4×4 wavevectors, with the long-ranged forces of the Born charges. A mode's diffusivity sums its couplings to the others by the heat flux, and we gave that sum's delta function a Gaussian's standard deviation of 1.1 meV, which is four spacings of the lower half of the modes. The modes have Bose–Einstein statistics, and the structure is frozen at every temperature. Anharmonicity, the long free paths of sound waves, any electrons' heat and a film's interfaces are left out.", "known_error": "It usually reads low, and it failed its check on films. For about 55 bulk oxide glasses at room temperature, it gave a median 0.8 of the measured value, and 0.65 to 1.1 for eight in ten. About a quarter of those were measured as diffusivities, which we multiplied by our own heat capacities. For 19 oxide and nitride films the median was 0.8 too, but that range was 0.5 to 1.6, and it predicted the changes between one laboratory's films no better than assuming none. In–Zn and In–Ga–Zn oxides read 0.45 to 0.75, and no oxide of Hf or Zr could be checked. Other temperatures are nearly unchecked, and the cold values can be much lower still, as Si₃N₄'s was at 100 K.", "at_300_k_w_per_m_k": 0.567, "along_x_y_and_z_at_300_k_w_per_m_k": [0.579, 0.486, 0.635], "by_temperature_w_per_m_k": {"100 K": 0.337, "150 K": 0.43, "200 K": 0.492, "250 K": 0.535, "300 K": 0.567, "400 K": 0.608, "500 K": 0.631, "600 K": 0.646}}, "dielectric_response": {"method": "Perturbation theory in r²SCAN+rVV10 by our DFT code, on a shifted 2×2×2 mesh, with the ions' part from the harmonic modes at Γ. One soft mode can dominate that part in a cell.", "known_error": "These weren't themselves checked against measurements. In 356 oxide cells both constants were a median 2% above those of a method in VASP, whose static constant erred by about 25% against measured oxides. That one was 1.6 to 1.8 times too high for five of nine films with much La or Zr, and only 0.4 to 0.6 of the four highest measured constants, those of Nb₂O₅, SrTa₂O₆, LaLuO₃ and a bismuth borate.", "electronic_dielectric_constant": 3.8, "static_dielectric_constant": 10.9, "mean_born_charges_e": {"O": -1.94, "Si": 3.35, "Sn": 4.1, "W": 5.25}}, "run_times": ["r²SCAN+rVV10 relaxation, perturbation theory with a field and Allen–Feldman sums in our DFT code (102 atoms): 734 s on 16 vCPUs (AMD EPYC)."]}